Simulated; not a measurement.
{"formula": "Gd2SiO5", "space_group": "C2/c", "property": "band gap and magnetic moments under pressure", "method": {"name": "r²SCAN, from cells of slightly less and more volume with the shape and atoms relaxed, at 0 K", "program": "dft", "known_error": "In our tests of r²SCAN on nine mostly stiff crystals without moments, the gap's dE/d ln V was on average 1.0 eV from the measured one and its dE/dP 7 meV per GPa, though a soft crystal's error per GPa can be many times that, and those tests say nothing of a magnet's slopes."}, "notes": ["The remaining notes are on the crystal's structure and ground state.", "The gap in r²SCAN is typically 20 to 30% too narrow, by our tests.", "r²SCAN can choose the wrong magnetic order, or give one to a crystal that really has none."], "caution": "Some of these results are doubtful; see the notes after them.", "values": {"gap_slope_with_pressure_meV_per_GPa": null, "gap_slope_with_log_volume_eV": null, "least_direct_gap_slope_with_log_volume_eV": null, "log_moment_slope_with_log_volume": 0.01, "hydrostatic_bulk_modulus_GPa": 85.0}, "structure": {"cell": {"a": 14.57, "b": 6.811, "c": 10.578, "beta": 122.15}, "sites": [["Gd", "8f", 0.0369, 0.246, 0.4641], ["Gd", "8f", 0.1422, 0.1253, 0.8338], ["Si", "8f", 0.1806, 0.4102, 0.3089], ["O", "8f", 0.0181, 0.0947, 0.8978], ["O", "8f", 0.0909, 0.4966, 0.6465], ["O", "8f", 0.1186, 0.2138, 0.3174], ["O", "8f", 0.1987, 0.4367, 0.9388], ["O", "8f", 0.2049, 0.1433, 0.6729]], "relaxed_in": "r²SCAN", "starting_structure": "a calculated one from the Open Quantum Materials Database"}, "ground_state": {"method": "r²SCAN", "program": "dft", "energy_above_hull_meV_per_atom": 0, "band_gap_eV": 4.9, "magnetic_order": "antiferromagnetic"}, "notes_on_the_results": {"notes": ["With 2% less and more volume (steps of 0.02 in ln V), and the shape and atoms relaxed, in the same magnetic order, the pressure changes by +1.67 and −1.73 GPa, which is a bulk modulus of 85.0 GPa. Each 1% of volume changes a by 0.19%, b by 0.47% and c by 0.33%, and the angles too.", "The r²SCAN gap changes by +60 meV when squeezed and by −71 meV when stretched. Those make no single slope. The squeezed side alone gives a dE/d ln V of −3.00 eV and the stretched side −3.56, and neither counts as a result.", "The least direct gap changes by +60 meV when squeezed and by −71 meV when stretched. Those make no single slope. The squeezed side alone gives a dE/d ln V of −3.00 eV and the stretched side −3.56, and neither counts as a result.", "The integral of the spin density's size, which is 1.76 μB per atom, changes by −0.02% when squeezed and by +0.02% when stretched, so d ln m/d ln V is 0.01."]}, "run_times": {"this_property": ["r²SCAN relaxation in a fixed cell, 9 runs (32 atoms, 100 k-points, spin-polarised): from 1.8 min (3 steps) to 4.2 min (6 steps) on 16 vCPUs (AMD EPYC), summing to 30 min.", "r²SCAN single point with band energies, 3 runs (32 atoms, 100 k-points, bands at 28 k-points, spin-polarised): 72 to 89 s each on 16 vCPUs (AMD EPYC), summing to 4.2 min.", "Together these used 9.0 vCPU-hours."]}}